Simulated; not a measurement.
{"formula": "C14H26Cl8Cu2N4O2", "space_group": "P-1", "property": "electric field gradients and quadrupole couplings", "method": {"name": "r²SCAN+rVV10", "program": "dft", "known_error": "In our tests on 74 crystals, none a known magnet or with a U, 83 quadrupole couplings lay typically 10% from the measured ones, but small ones can be far off, and in four salts with nearly degenerate d orbitals Fe's Mössbauer splittings were mostly 1.6 to 3 times too large."}, "notes": ["The gradients are for atoms at rest. Vzz is the tensor's principal value of largest size. A coupling is the size of eQVzz/h, for the isotope's tabulated quadrupole moment Q (Stone, IAEA, INDC(NDS)-0833, 2021). A site's number counts its element's sites in the structure's order.", "The gradients are those of the magnetic state, whose order, uneven filling of the orbitals or slight distortion can give a site a gradient or an asymmetry that the structure's symmetry forbids. Where it makes a site's atoms differ, the largest is given. An NQR line leaves out the hyperfine field of that order, which would split it.", "Our tests had no ²H, and no ¹⁴N in a molecule. Where water or a CH₃, NH₃ or NH₄ group turns, a measured coupling is an average, and can be far smaller.", "The remaining notes are on the crystal's structure and ground state.", "r²SCAN binds monovalent Cu in oxides too weakly against divalent Cu and the metal, by about 0.1 eV for each Cu atom in our test against measurement. So it makes Cu₂O unstable against CuO and Cu, though the real one is stable. r²SCAN binds monovalent Cu in halides too weakly against divalent Cu and the metal, by 0.3 to 0.5 eV for each Cu atom in our tests against measurement. So it makes the real CuCl, CuBr and CuI unstable, and halides with less Cu too stable.", "Without a U, the gap in r²SCAN+rVV10 of a compound with moments on an open d shell can be several times too narrow.", "r²SCAN+rVV10 can choose the wrong magnetic order, or give one to a crystal that really has none."], "caution": "Some of these results are doubtful; see the notes after them.", "structure": {"cell": {"a": 6.233, "b": 9.046, "c": 11.51, "alpha": 72.93, "beta": 88.43, "gamma": 79.61}, "sites": [["N", "2i", 0.1243, 0.2914, 0.0304], ["N", "2i", 0.2546, 0.8566, 0.5734], ["H", "2i", 0.0069, 0.0087, 0.6311], ["H", "2i", 0.0757, 0.6774, 0.5807], ["H", "2i", 0.0877, 0.8426, 1.003], ["H", "2i", 0.1473, 0.4403, 0.2605], ["H", "2i", 0.1697, 0.0998, 0.5127], ["H", "2i", 0.145, 0.7348, 0.319], ["H", "2i", 0.2069, 0.2872, 0.9522], ["H", "2i", 0.2868, 0.8471, 0.8116], ["H", "2i", 0.2845, 0.5914, 0.4167], ["H", "2i", 0.3204, 0.8446, 0.4927], ["H", "2i", 0.3295, 0.4291, 0.0663], ["H", "2i", 0.3349, 0.6146, 0.6546], ["H", "2i", 0.3808, 0.8782, 0.6205], ["Cu", "2i", 0.4512, 0.2443, 0.7041], ["C", "2i", 0.0444, 0.7842, 0.94], ["C", "2i", 0.0832, 0.0015, 0.5462], ["C", "2i", 0.0834, 0.7044, 0.7587], ["C", "2i", 0.0885, 0.3773, 0.2049], ["C", "2i", 0.1528, 0.7829, 0.8344], ["C", "2i", 0.1867, 0.7045, 0.6399], ["C", "2i", 0.1918, 0.3722, 0.0987], ["O", "2i", 0.2711, 0.7058, 0.3762], ["Cl", "2i", 0.1371, 0.1823, 0.791], ["Cl", "2i", 0.2915, 0.3591, 0.5019], ["Cl", "2i", 0.4091, 0.0209, 0.299], ["Cl", "2i", 0.4835, 0.6375, 0.1514]], "relaxed_in": "r²SCAN+rVV10", "starting_structure": "a measured one from the Crystallography Open Database"}, "values": {"sites": {"N1": {"Vzz_1e21_V_per_m2": 1.76, "asymmetry": 0.19, "isotope": "14N", "quadrupole_coupling_size_MHz": 0.87, "highest_NQR_line_MHz": 0.695}, "N2": {"Vzz_1e21_V_per_m2": 2.74, "asymmetry": 0.83, "isotope": "14N", "quadrupole_coupling_size_MHz": 1.35, "highest_NQR_line_MHz": 1.3}, "H1": {"Vzz_1e21_V_per_m2": 2.62, "asymmetry": 0.1, "isotope": "2H", "quadrupole_coupling_size_MHz": 0.181, "highest_NQR_line_MHz": 0.14}, "H2": {"Vzz_1e21_V_per_m2": 2.55, "asymmetry": 0.09, "isotope": "2H", "quadrupole_coupling_size_MHz": 0.176, "highest_NQR_line_MHz": 0.136}, "H3": {"Vzz_1e21_V_per_m2": 2.8, "asymmetry": 0.07, "isotope": "2H", "quadrupole_coupling_size_MHz": 0.194, "highest_NQR_line_MHz": 0.149}, "H4": {"Vzz_1e21_V_per_m2": 2.8, "asymmetry": 0.07, "isotope": "2H", "quadrupole_coupling_size_MHz": 0.194, "highest_NQR_line_MHz": 0.148}, "H5": {"Vzz_1e21_V_per_m2": 2.55, "asymmetry": 0.1, "isotope": "2H", "quadrupole_coupling_size_MHz": 0.176, "highest_NQR_line_MHz": 0.137}, "H6": {"Vzz_1e21_V_per_m2": 3.33, "asymmetry": 0.11, "isotope": "2H", "quadrupole_coupling_size_MHz": 0.23, "highest_NQR_line_MHz": 0.179}, "H7": {"Vzz_1e21_V_per_m2": 2.82, "asymmetry": 0.11, "isotope": "2H", "quadrupole_coupling_size_MHz": 0.195, "highest_NQR_line_MHz": 0.151}, "H8": {"Vzz_1e21_V_per_m2": 2.67, "asymmetry": 0.09, "isotope": "2H", "quadrupole_coupling_size_MHz": 0.184, "highest_NQR_line_MHz": 0.142}, "H9": {"Vzz_1e21_V_per_m2": 3.12, "asymmetry": 0.11, "isotope": "2H", "quadrupole_coupling_size_MHz": 0.216, "highest_NQR_line_MHz": 0.167}, "H10": {"Vzz_1e21_V_per_m2": 2.82, "asymmetry": 0.03, "isotope": "2H", "quadrupole_coupling_size_MHz": 0.195, "highest_NQR_line_MHz": 0.148}, "H11": {"Vzz_1e21_V_per_m2": 2.77, "asymmetry": 0.05, "isotope": "2H", "quadrupole_coupling_size_MHz": 0.192, "highest_NQR_line_MHz": 0.146}, "H12": {"Vzz_1e21_V_per_m2": 2.56, "asymmetry": 0.07, "isotope": "2H", "quadrupole_coupling_size_MHz": 0.177, "highest_NQR_line_MHz": 0.136}, "H13": {"Vzz_1e21_V_per_m2": 2.4, "asymmetry": 0.04, "isotope": "2H", "quadrupole_coupling_size_MHz": 0.166, "highest_NQR_line_MHz": 0.126}, "Cu": {"Vzz_1e21_V_per_m2": 18.4, "asymmetry": 0.47, "Vzz_axis": "towards a neighbouring O", "isotope": "63Cu", "quadrupole_coupling_size_MHz": 98.1, "highest_NQR_line_MHz": 50.8}, "C1": {"Vzz_1e21_V_per_m2": -3.57, "asymmetry": 0.81}, "C2": {"Vzz_1e21_V_per_m2": 3.92, "asymmetry": 0.39}, "C3": {"Vzz_1e21_V_per_m2": 3.87, "asymmetry": 0.25}, "C4": {"Vzz_1e21_V_per_m2": 3.1, "asymmetry": 0.22}, "C5": {"Vzz_1e21_V_per_m2": 3.06, "asymmetry": 0.27}, "C6": {"Vzz_1e21_V_per_m2": 3.86, "asymmetry": 0.42}, "C7": {"Vzz_1e21_V_per_m2": -3.43, "asymmetry": 0.76}, "O": {"Vzz_1e21_V_per_m2": -12.0, "asymmetry": 0.68, "isotope": "17O", "quadrupole_coupling_size_MHz": 7.4, "highest_NQR_line_MHz": 2.07}, "Cl1": {"Vzz_1e21_V_per_m2": 13.2, "asymmetry": 0.24, "isotope": "35Cl", "quadrupole_coupling_size_MHz": 26.2, "highest_NQR_line_MHz": 13.2}, "Cl2": {"Vzz_1e21_V_per_m2": 7.66, "asymmetry": 0.52, "isotope": "35Cl", "quadrupole_coupling_size_MHz": 15.1, "highest_NQR_line_MHz": 7.9}, "Cl3": {"Vzz_1e21_V_per_m2": 6.71, "asymmetry": 0.32, "isotope": "35Cl", "quadrupole_coupling_size_MHz": 13.3, "highest_NQR_line_MHz": 6.74}, "Cl4": {"Vzz_1e21_V_per_m2": 11.2, "asymmetry": 0.05, "isotope": "35Cl", "quadrupole_coupling_size_MHz": 22.2, "highest_NQR_line_MHz": 11.1}}}, "ground_state": {"method": "r²SCAN+rVV10", "program": "dft", "energy_above_hull_meV_per_atom": 141, "magnetic_order": "antiferromagnetic", "kind_of_order_is_decided_in_this_method": false}, "notes_on_the_results": {"notes": ["By Löwdin's projections, Cu's d orbitals hold 9.37 electrons, and dxy + dx²−y² − (dxz + dyz)/2 − dz² is +0.55, with z along the axis of Vzz. These counts move charge from anions to cations, so they compare only between sites with like neighbours, and to about 0.03 electron. A positive imbalance makes Vzz more positive, but uneven p orbitals, which aren't counted, often outweigh it.", "Where the asymmetry is near 1, Vzz's sign and axis say little.", "The remaining notes are on the crystal's structure and ground state.", "Its volume ends 5% smaller than in the measured structure from which it began. The calculation leaves out thermal and zero-point expansion.", "The magnetic order is undecided, since the lowest states are too close to rank with confidence.", "The gap depends on the order: in r²SCAN+rVV10 and on the same k-points, another state, with a net moment of 1.0 μB per formula unit, has a gap that is 0.06 eV narrower."]}, "run_times": {"this_property": ["r²SCAN+rVV10 single point with electric field gradients (56 atoms, 72 k-points, spin-polarised): 1.7 min on 16 vCPUs (AMD EPYC).", "r²SCAN+rVV10 single point (56 atoms, 72 k-points, spin-polarised): 2.6 min on 16 vCPUs (AMD EPYC).", "Together these used 70 vCPU-minutes."]}}